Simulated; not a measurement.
{"formula": "CaCr2O4", "space_group": "Cmcm", "property": "altermagnetism and spin splitting", "method": {"name": "r²SCAN+U (U = 1 eV on Cr)", "program": "dft", "known_error": "Its classing of a given order agreed with a second analysis for all 137 antiferromagnets in our tests, so it is as sure as the calculated order and structure."}, "notes": ["These values belong to the calculated collinear order, which may well not be the real one, and another order would have others.", "In the calculated order, spins are opposed in all of the Cr–Cr pairs at 2.93 Å and in none at 3.00 Å. The real crystal's pattern can be another.", "The remaining notes are on the crystal's structure and ground state.", "In our tests on oxides, the gap in r²SCAN with a U missed measured ones by 0.5 eV on average, and was about as often too wide as too narrow.", "r²SCAN+U can choose the wrong magnetic order, or give one to a crystal that really has none."], "values": {"is_altermagnet": false, "largest_spin_moment_within_a_sphere_μB": 2.39, "best_other_order_less_best_altermagnet_meV_per_magnetic_atom": -19}, "measured": ["Measured on CaCr2O4 (Pnma): ordered moment 2.88 μB (for Cr, 1.5 K, neutron powder diffraction)."], "structure": {"cell": {"a": 3, "b": 9.673, "c": 9.951}, "sites": [["Ca", "4c", 0, 0.1125, 0.25], ["Cr", "8f", 0, 0.3662, 0.0684], ["O", "4a", 0, 0, 0], ["O", "4c", 0, 0.4402, 0.25], ["O", "8f", 0, 0.264, 0.6061]], "relaxed_in": "r²SCAN+U (U = 1 eV on Cr)", "starting_structure": "a calculated one from the Alexandria database"}, "ground_state": {"method": "r²SCAN+U", "program": "dft", "energy_above_hull_meV_per_atom": 53, "magnetic_order": "antiferromagnetic"}, "notes_on_the_results": {"notes": ["It isn't an altermagnet, since a translation takes one spin's atoms to the other's, which makes the two spins' bands the same at every k-point. Of the orders that were searched, the best altermagnet lies 19 meV per Cr higher. That compares the best order of each sort on the structure and k-points of the search's rougher runs, and so leaves out what each gains by relaxing.", "The remaining notes are on the crystal's structure and ground state.", "The crystal lies 53 meV per atom above another structure of this formula, a measured one (COD 2002210) in space group Pnma."]}}